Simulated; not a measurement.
{"formula": "Rb3PtH5", "space_group": "P4/mbm", "property": "relaxed structure and formation energy", "method": {"name": "r²SCAN", "program": "dft", "known_error": "On compounds other than oxides and halides in our tests, it missed measured formation enthalpies by 0.06 eV per atom and volumes by 1.6% on average."}, "notes": ["A learned potential took the relaxation's first steps, and DFT finished it. No distortion of lower symmetry was looked for, except any that an order of spins or orbitals brings, so the crystal may be unstable against one.", "The values with spin–orbit coupling rest on a further run, with no atom moved. All the others leave it out.", "The hull is built from a list of measured and predicted phases of these elements, in the same method. Most of those were relaxed by a learned potential and then loosely by DFT, which in a few left the potential's cell as it was.", "In our tests the cohesive energies of 22 transition metals missed by 0.4 eV per atom on average, and a compound carries its elements' errors in proportion.", "The formation energy leaves out zero-point energy, which matters with so much hydrogen.", "A label such as Rb1 counts that element's sites, in the structure's order.", "The formation energy is relative to bcc Rb, fcc Pt and H₂ molecules.", "Our list of phases has no other structure of this formula, so none was compared.", "The gap in r²SCAN is typically 20 to 30% too narrow, by our tests."], "structure": {"cell": {"a": 7.726, "c": 5.96}, "sites": [["Rb", "2a", 0, 0, 0], ["Rb", "4h", 0.184, 0.684, 0.5], ["Pt", "2d", 0, 0.5, 0], ["H", "2b", 0, 0, 0.5], ["H", "8k", 0.3921, 0.8921, 0.1931]], "relaxed_in": "r²SCAN", "before_relaxation": {"source": "a calculated one from the Materials Project", "space_group": "P4/mbm", "cell": {"a": 7.734, "c": 5.955}, "sites": [["Rb", "2a", 0, 0, 0], ["Rb", "4h", 0.1838, 0.6838, 0.5], ["Pt", "2d", 0, 0.5, 0], ["H", "2b", 0, 0, 0.5], ["H", "8k", 0.392, 0.892, 0.1932]]}}, "values": {"formation_energy_eV_per_atom": -0.426, "energy_above_hull_meV_per_atom": 4, "cohesive_energy_eV_per_atom": 2.6, "band_gap_eV": 3.03, "gap_is_direct": false, "least_direct_gap_eV": 3.5, "density_g_per_cm3": 4.26, "volume_Å3_per_atom": 19.77, "magnetic_order": "none", "formation_energy_with_spin_orbit_eV_per_atom": -0.42, "band_gap_with_spin_orbit_eV": 3.01, "least_direct_gap_with_spin_orbit_eV": 3.42, "dimensions_of_bonding": 3, "is_polar": false, "nearest_neighbours_Å": {"Pt–H": 1.65, "Rb–H": 2.83}, "neighbours": {"Rb1": "10 H (2 at 2.98 and 8 at 3.35 Å)", "Rb2": "8 H (2 at 2.83, 2 at 2.92 and 4 at 2.96 Å)", "Pt": "4 H at 1.65 Å [PtH₄ square]", "H1": "6 Rb (4 at 2.83 and 2 at 2.98 Å)", "H2": "1 Pt at 1.65 Å and 5 Rb (1 at 2.92, 2 at 2.96 and 2 at 3.35 Å)"}, "shortest_distances_of_other_pairs_Å": {"Rb–Pt": 3.59, "Rb–Rb": 4.0}, "lowest_mixture_of_other_formulas": [{"formula": "Rb2PtH4", "space_group": "P4_2/mnm", "share_of_atoms": 0.778, "formation_energy_eV_per_atom": -0.479, "structure_is_from": "the Materials Project"}, {"formula": "RbH", "space_group": "Fm-3m", "share_of_atoms": 0.222, "formation_energy_eV_per_atom": -0.257, "structure_is_from": "the Materials Project"}], "energy_above_that_mixture_meV_per_atom": 4}, "notes_on_the_results": {"notes": ["The relaxed crystal is itself among the listed phases, one from the Materials Project, and the Materials Project or the COD lists a sample in its space group.", "No moments survive from a start with parallel spins.", "The band gap is indirect, from Z to a point near k = (0.33, 0.33, 0). The least direct gap lies at Z. Here k is in the reciprocal axes of the conventional cell."]}, "run_times": {"relaxation_and_ground_state": ["r²SCAN single point, 3 runs (18 atoms): from 3 s (16 k-points) to 14 s (36 k-points, spin-polarised) on 4 vCPUs, summing to 28 s.", "r²SCAN relaxation (18 atoms, 36 k-points, 5 steps): 20 s on 4 vCPUs (AMD EPYC).", "r²SCAN single point with band energies (18 atoms, 36 k-points, bands at 37 k-points): 4 s on 16 vCPUs (AMD EPYC).", "r²SCAN single point with band energies (18 atoms, 36 k-points, bands at 10 k-points): 5 s on 4 vCPUs (AMD EPYC).", "r²SCAN+SOC single point with band energies (18 atoms, 16 k-points, bands at 12 k-points): 50 s on 16 vCPUs (Intel Xeon).", "Together these used 18 vCPU-minutes."]}}